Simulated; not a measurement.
{"formula": "C4H8O2S2", "space_group": "P2_1/c", "property": "band gap", "method": {"name": "HSE06, without phonons or spin–orbit coupling, but for the values that name the coupling", "program": "dft", "known_error": "In our tests on crystals of molecules or rare-gas atoms, HSE06's gap was 2 to 4.6 eV narrower than our G₀W₀'s and 3.8 narrower than one measured band gap, though 0.3 above one edge of absorption."}, "notes": ["HSE06's band edges were sought on its k-mesh, at points where the ground state's bands lie at or near their edges, and where its own levels pointed to a narrower gap. So a place that symmetry doesn't fix is usually taken from those bands, and is only rough.", "Coordinates of k are in the reciprocal axes of the conventional cell."], "structure": {"cell": {"a": 6.244, "b": 6.312, "c": 8.949, "beta": 119.26}, "sites": [["C", "4e", 0.1211, 0.2221, 0.0605], ["C", "4e", 0.2752, 0.0258, 0.1379], ["H", "4e", 0.1115, 0.2309, 0.4398], ["H", "4e", 0.1903, 0.1461, 0.6509], ["H", "4e", 0.2591, 0.5368, 0.7459], ["H", "4e", 0.4677, 0.0596, 0.1788], ["O", "4e", 0.1791, 0.593, 0.326], ["S", "4e", 0.1938, 0.6893, 0.4852]], "relaxed_in": "r²SCAN+rVV10", "starting_structure": "a measured one from the Crystallography Open Database"}, "values": {"band_gap_eV": 5.7, "gap_type": "indirect", "valence_top_at": "zone-boundary point k = (0.5, 0, 0)", "conduction_bottom_at": "Γ", "least_direct_gap_eV": 5.85, "least_direct_gap_at": "near k = (0.05, 0, 0.05)", "band_gap_with_spin_orbit_eV": 5.7}, "ground_state": {"method": "r²SCAN+rVV10", "program": "dft", "energy_above_hull_meV_per_atom": 204, "band_gap_eV": 4.59, "magnetic_order": "none"}, "notes_on_the_results": {"notes": ["Spin–orbit coupling doesn't change the gap in r²SCAN on this structure, and so is taken not to change HSE06's."]}, "run_times": {"this_property": ["HSE06 single point with band energies (32 atoms, 3×3×3 k-mesh, bands at 8 k-points): 13 s on 16 vCPUs (AMD EPYC).", "r²SCAN single point (32 atoms, 30 k-points): 9 s on 4 vCPUs (AMD EPYC).", "r²SCAN single point (32 atoms, 120 k-points): 8 s on 16 vCPUs (AMD EPYC).", "r²SCAN single point with band energies, 2 runs (32 atoms, 30 k-points): 5 s (bands at 21 k-points) and 8 s (bands at 76 k-points) on 16 vCPUs (AMD EPYC).", "r²SCAN single point with band energies (32 atoms, 30 k-points, bands at 10 k-points): 10 s on 4 vCPUs (AMD EPYC).", "r²SCAN+SOC single point with band energies (32 atoms, 30 k-points, with a search for the band edges over many further k-points): 13 s on 16 vCPUs (AMD EPYC).", "Together these used 14 vCPU-minutes.", "Of these, the runs added for a study of the band edges with spin–orbit coupling (methods run: r²SCAN, r²SCAN+SOC) used 10 vCPU-minutes.", "A calculation may also rest on runs that weren't added for it."]}}